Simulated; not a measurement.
{"formula": "SrTe2", "space_group": "I4/mcm", "property": "Seebeck coefficient against doping and temperature", "of": {"carriers": "electrons"}, "method": {"name": "Boltzmann equation at a constant relaxation time, on r²SCAN's bands with spin–orbit coupling and without rVV10", "program": "The DFT code and BoltzTraP2 26.3.1", "known_error": "In our tests on 18 doped crystals with gaps under 1 eV in r²SCAN, it missed 76 measured coefficients by 24 μV/K in the median, and nine in ten by under 100."}, "notes": ["BoltzTraP2 interpolated the bands from 407 k-points that symmetry leaves distinct, and misses further points near the edges by about 1 meV.", "Each mass is that of one parabolic band with as many electrons and the same conductivity or Seebeck coefficient. Those are of the electrons alone, and count the undoped crystal's own among them.", "The values without an axis are for grains of all orientations side by side.", "While one sign of carrier conducts, the coefficient depends on how the relaxation time changes with energy, and not on its length. The second set of values has scattering in proportion to the density of states, which in doped crystals missed measurements by more, nearly always falling short, and sometimes had the wrong sign.", "Doping only moves the Fermi level in the static crystal's bands, which is crude at 10²¹ per cm³. Phonon drag and polarons are left out, and whether the crystal can be so doped or so heated isn't calculated.", "The remaining notes are on the crystal's structure and ground state.", "Without spin–orbit coupling, a narrow gap in r²SCAN+rVV10 of a compound of Sb, Te, Hg or Tl can be too wide as well as too narrow."], "caution": "Some of these results are doubtful; see the notes after them.", "structure": {"cell": {"a": 7.025, "c": 8.377}, "sites": [["Sr", "4a", 0, 0, 0.25], ["Te", "8h", 0.1403, 0.6403, 0]], "relaxed_in": "r²SCAN+rVV10", "starting_structure": "a calculated one, made by putting other elements into a structure from the Materials Project or the Crystallography Open Database and relaxing it with the learned potential PET-OMat"}, "values": {"net_doping_per_cm3": [1e+18, 1e+19, 1e+20, 1e+21], "seebeck_coefficient_microvolt_per_K": {"300 K": [-605, -408, -223, -96], "600 K": [-368, -516, -330, -155], "900 K": [-72, -288, -371, -187]}, "seebeck_coefficient_with_scattering_by_density_of_states_microvolt_per_K": {"300 K": [-526, -330, -148, -36], "600 K": [310, -354, -250, -107], "900 K": [273, 226, -249, -159]}, "seebeck_coefficient_by_axis_microvolt_per_K": {"a": {"300 K": [-607, -410, -225, -97], "600 K": [-379, -518, -332, -156], "900 K": [-82, -297, -372, -188]}, "c": {"300 K": [-582, -384, -197, -63], "600 K": [-181, -469, -289, -118], "900 K": [96, -112, -328, -157]}}, "conductivity_over_relaxation_time_1e18_per_ohm_m_s": {"300 K": [0.063, 0.62, 6.1, 54], "600 K": [0.1, 0.55, 5.4, 49], "900 K": [0.8, 0.91, 4.9, 46]}, "conductivity_over_relaxation_time_by_axis_1e18_per_ohm_m_s": {"a": {"300 K": [0.088, 0.88, 8.7, 77], "600 K": [0.14, 0.79, 7.7, 72], "900 K": [1.1, 1.3, 7.1, 66]}, "c": {"300 K": [0.011, 0.11, 1.0, 6.5], "600 K": [0.017, 0.075, 0.71, 5.2], "900 K": [0.14, 0.13, 0.55, 4.4]}}, "undoped_seebeck_coefficient_microvolt_per_K": {"300 K": -18, "600 K": -41, "900 K": -44}, "undoped_seebeck_coefficient_with_scattering_by_density_of_states_microvolt_per_K": {"300 K": 728, "600 K": 397, "900 K": 273}, "undoped_seebeck_coefficient_by_axis_microvolt_per_K": {"a": {"300 K": -33, "600 K": -54, "900 K": -54}, "c": {"300 K": 170, "600 K": 142, "900 K": 116}}, "undoped_conductivity_over_relaxation_time_1e18_per_ohm_m_s": {"300 K": 0.00025, "600 K": 0.089, "900 K": 0.8}, "undoped_conductivity_over_relaxation_time_by_axis_1e18_per_ohm_m_s": {"a": {"300 K": 0.00035, "600 K": 0.12, "900 K": 1.1}, "c": {"300 K": 5.5e-05, "600 K": 0.018, "900 K": 0.15}}, "undoped_carriers_of_each_sign_per_cm3": {"300 K": 1800000000000000.0, "600 K": 7.1e+17, "900 K": 7e+18}, "fermi_level_above_the_conduction_band_bottom_eV": {"300 K": [-0.11, -0.05, 0.02, 0.13], "600 K": [-0.28, -0.17, -0.05, 0.1], "900 K": [-0.34, -0.3, -0.14, 0.07]}, "conductivity_mass_in_electron_masses": {"300 K": [0.45, 0.45, 0.46, 0.52], "600 K": [0.52, 0.52, 0.52, 0.57], "900 K": [0.57, 0.58, 0.58, 0.62]}, "seebeck_mass_in_electron_masses": {"300 K": [2.4, 2.4, 2.5, 3.4], "600 K": [2.9, 3.0, 3.0, 3.2], "900 K": [2.9, 2.9, 2.9, 2.9]}, "highest_power_factor_over_relaxation_time_1e10_W_per_m_K2_s": {"300 K": 50, "600 K": 120, "900 K": 160}, "doping_at_that_power_factor_per_cm3": {"300 K": 1e+21, "600 K": 1e+21, "900 K": 1e+21}, "seebeck_coefficient_at_that_power_factor_microvolt_per_K": {"300 K": -98, "600 K": -155, "900 K": -187}, "with_a_coefficient_of_at_least_100_microvolt_per_K": {"highest_power_factor_over_relaxation_time_1e10_W_per_m_K2_s": {"300 K": 49}, "doping_at_that_power_factor_per_cm3": {"300 K": 9e+20}, "seebeck_coefficient_at_that_power_factor_microvolt_per_K": {"300 K": -101}}, "gap_of_these_bands_eV": 0.49}, "ground_state": {"method": "r²SCAN+rVV10", "program": "dft", "energy_above_hull_meV_per_atom": 13, "magnetic_order": "none"}, "notes_on_the_results": {"notes": ["The undoped crystal's own electrons and holes change the coefficient by 10 μV/K or more up to 10¹⁸ per cm³ at 600 K and up to 10¹⁹ at 900 K, and the second set's often at heavier doping and lower temperature too. Those values hang on the gap, and on giving electrons and holes the same relaxation time. r²SCAN usually makes a gap too narrow. HSE06 gives these bands a gap of 0.84 eV.", "The bands have a gap of 0.49 eV, against a gap of 0.55 eV without spin–orbit coupling.", "Within 0.3 eV of their bottom, the conduction bands have minima at a point near k = (0.28, 0.26, 0.01) (4 valleys). Here k is in the reciprocal axes of the conventional cell. Valleys with a barrier of under 15 meV between them count as one.", "The undoped values hang on the gap, and the coefficient above all on the assumption that electrons and holes have the same relaxation time. At 300, 600 and 900 K the two sets disagree even in its sign, so the bands alone don't settle it. At 300 K they hold only for a perfect crystal, since a real one's defects can outnumber so few carriers. At 300 K the coefficient can be tens of μV/K off, since the sums count no state over 18 kT from the Fermi level.", "The highest power factor is sought among the dopings of 10¹⁷ to 10²¹ per cm³ that give the coefficient the carriers' own sign, and leave the Fermi level within 0.5 eV of the gap. At 600 and 900 K it is still rising at one of those limits. At 300 K its coefficient is under 100 μV/K in size, so the carriers' own conduction of heat would leave a poor thermoelectric."]}, "run_times": {"this_property": ["r²SCAN single point, 2 runs (6 atoms): 5 s (75 k-points) and 11 s (192 k-points) on 4 vCPUs (AMD EPYC).", "r²SCAN single point with band energies, 3 runs (6 atoms, 5×5×5 k-mesh): from 7 s (bands at 30 k-points) to 18 s (bands at 67 k-points) on 4 vCPUs (AMD EPYC), summing to 34 s.", "r²SCAN+SOC single point with band energies, 4 runs (6 atoms, 5×5×5 k-mesh): from 7 s (bands at 12 k-points) to 47 s (bands at 257 k-points) on 16 vCPUs (AMD EPYC), summing to 86 s.", "BoltzTraP2, band interpolation and Boltzmann transport (6 atoms, 3 bands, 407 irreducible k-points): 8 s on 4 vCPUs (Intel Xeon).", "BoltzTraP2, band interpolation and search for valleys (6 atoms, 3 bands, 407 irreducible k-points): 8 s on 4 vCPUs (Intel Xeon).", "Together these used 27 vCPU-minutes."]}}